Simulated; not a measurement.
{"formula": "Ba2CaSi4B2O14", "space_group": "I-42m", "property": "band gap", "method": {"name": "HSE06, without phonons or spin–orbit coupling, but for the values that name the coupling", "program": "dft"}, "notes": ["HSE06's band edges were sought on its k-mesh, at points where the ground state's bands lie at or near their edges, and where its own levels pointed to a narrower gap. So a place that symmetry doesn't fix is usually taken from those bands, and is only rough.", "Coordinates of k are in the reciprocal axes of the conventional cell."], "structure": {"cell": {"a": 10.947, "c": 10.296}, "sites": [["Ba", "8i", 0.2048, 0.2048, 0.4991], ["Ca", "4e", 0, 0, 0.2553], ["Si", "16j", 0.0146, 0.2987, 0.7636], ["B", "8f", 0.167, 0, 0], ["O", "8i", 0.0937, 0.0937, 0.0664], ["O", "16j", 0.0029, 0.1969, 0.3455], ["O", "16j", 0.0604, 0.2462, 0.9023], ["O", "16j", 0.1107, 0.3765, 0.2116]], "relaxed_in": "r²SCAN", "starting_structure": "a measured one from the Crystallography Open Database"}, "values": {"band_gap_eV": 6.68, "gap_type": "indirect", "valence_top_at": "near k = (0.59, 0, 0)", "conduction_bottom_at": "Γ", "least_direct_gap_eV": 6.72, "least_direct_gap_at": "Γ", "band_gap_with_spin_orbit_eV": 6.68}, "ground_state": {"method": "r²SCAN", "program": "dft", "energy_above_hull_meV_per_atom": 0, "band_gap_eV": 5.53, "magnetic_order": "none"}, "notes_on_the_results": {"notes": ["Spin–orbit coupling doesn't change the gap in r²SCAN on this structure, and so is taken not to change HSE06's."], "on_the_method": {"known_error": "In our tests on 19 crystals other than halides to which it gave over 6 eV, HSE06 missed the measured gap, mostly an edge of absorption, by 0.65 eV on average, and was usually too narrow."}}, "run_times": {"this_property": ["HSE06 single point with band energies (46 atoms, 2×2×2 k-mesh, bands at 1 k-point): 40 s on 16 vCPUs (AMD EPYC).", "r²SCAN+SOC single point with band energies (46 atoms, 3×3×3 k-mesh, with a search for the band edges over many further k-points): 2.3 min on 16 vCPUs (AMD EPYC).", "Together these used 47 vCPU-minutes.", "Of these, the runs added for a study of the band edges with spin–orbit coupling (methods run: r²SCAN+SOC) used 37 vCPU-minutes.", "A calculation may also rest on runs that weren't added for it."]}}